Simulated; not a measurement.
{"formula": "AcFeN3", "space_group": "C2/m", "property": "effective masses", "method": {"name": "r²SCAN without spin–orbit coupling or phonons, as the bare bands' conductivity masses, averaged over each edge's carriers at 300 K", "program": "The DFT code and BoltzTraP2 26.3.1", "known_error": "We have no test on magnets, whose masses depend strongly on the functional."}, "notes": ["A carrier's mass is the harmonic mean over directions.", "The distance to the next band is the least at one k-point, among the states within 0.1 eV of the edge.", "The masses are averaged over magnetic domains.", "The moments are held in their order, which a real crystal may have lost at 300 K. Another order, even of nearly the same energy, can halve or double a heavy mass.", "The remaining notes are on the crystal's structure and ground state.", "r²SCAN can choose the wrong magnetic order, or give one to a crystal that really has none."], "caution": "Some of these results are doubtful; see the notes after them.", "structure": {"cell": {"a": 11.041, "b": 4.203, "c": 7.456, "beta": 99.78}, "sites": [["Fe", "4i", 0.0372, 0, 0.1523], ["Ac", "4i", 0.3234, 0, 0.2234], ["N", "4i", 0.1014, 0, 0.376], ["N", "4i", 0.128, 0, 0.9653], ["N", "4i", 0.1538, 0, 0.5306]], "relaxed_in": "r²SCAN", "starting_structure": "a calculated one from the Alexandria database"}, "values": {"electron_mass_mₑ": 2.7, "electron_masses_by_direction_mₑ": {"along b": 2.1, "at 2° from [10−1]": 2.9, "at 20° from [101]": 3.7}, "electron_density_of_states_mass_mₑ": 5.4, "effective_density_of_conduction_states_at_300_K_per_cm3": 3.1e+20, "distance_to_the_next_conduction_band_of_its_spin_eV": 0.02, "hole_mass_mₑ": 1.6, "hole_masses_by_direction_mₑ": {"at 2° from c": 0.63, "along b": 8.6, "at 2° from the normal to the bc plane": 8.9}, "hole_density_of_states_mass_mₑ": 4.3, "effective_density_of_valence_states_at_300_K_per_cm3": 2.3e+20, "distance_to_the_next_valence_band_of_its_spin_eV": 0.01}, "ground_state": {"method": "r²SCAN", "program": "dft", "energy_above_hull_meV_per_atom": 163, "magnetic_order": "antiferromagnetic"}, "notes_on_the_results": {"notes": ["The gap of these bands, 1.18 eV, is well under HSE06's, 2.00, but HSE06 can overstate the gaps of such compounds, so either may be the nearer.", "The magnetic cell is twice as large as the crystal's primitive cell. That folds the bands, so the next band can be the same one, brought from another wavevector.", "The remaining notes are on the crystal's structure and ground state.", "In its magnetic order, a distortion strains the crystal by up to 1.0% and shifts atoms by up to 0.03 Å, which is averaged out in the structure that is given.", "Without a U, the gap in r²SCAN of a compound with moments on an open d shell can be several times too narrow."]}, "run_times": {"this_property": ["r²SCAN single point with band energies, 6 runs (20 atoms, 144 k-points, spin-polarised): from 69 s (bands at 2 k-points) to 3.3 min (bands at 266 k-points) on 16 vCPUs, summing to 14 min.", "BoltzTraP2, band interpolation and Boltzmann transport (20 atoms, 16 bands, 608 irreducible k-points): 12 s on 4 vCPUs (AMD EPYC).", "Together these used 3.8 vCPU-hours."]}}